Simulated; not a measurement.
{"formula": "HgInVCl6", "space_group": "C2", "property": "magnetic ground state among collinear orders", "method": {"name": "r²SCAN+U+rVV10 (U = 1 eV on V)", "program": "dft", "known_error": "On oxides and halides with a U in our tests, it told rightly whether a magnet has a net moment or is an antiferromagnet in 158 of 184, missed measured ordered moments by 0.3 μB on average, and gave an order to 10 of 11 that really have none. Its competing phases and elements may have used any of our builds. Put on one zero, their energies agreed within 0.13 meV per atom in nine of ten, but about one magnetic run in fifty ended in another state."}, "notes": ["The moments are spins alone, and a site's is that within a sphere whose radius is about 0.4 of its atom's shortest bond.", "The values with spin–orbit coupling rest on a further run, with no atom moved and the spins started along c. All the others leave it out.", "In our tests on five chlorides and bromides, the gap in r²SCAN with a U was up to 1.5 eV too narrow.", "With a U, an order of the d orbitals can distort a crystal far more than it really does."], "caution": "Some of these results are doubtful; see the notes after them.", "structure": {"cell": {"a": 6.295, "b": 10.856, "c": 8.347, "beta": 90.68}, "sites": [["Hg", "2a", 0, 0, 0], ["In", "2b", 0, 0.3317, 0.5], ["V", "2b", 0, 0.6671, 0.5], ["Cl", "4c", 0.1368, 0.5065, 0.6708], ["Cl", "4c", 0.1685, 0.8145, 0.6692], ["Cl", "4c", 0.1906, 0.1729, 0.6672]], "relaxed_in": "r²SCAN+U+rVV10 (U = 1 eV on V)", "starting_structure": "a calculated one from the Alexandria database"}, "values": {"magnetic_order": "antiferromagnetic", "kind_of_order_is_decided_in_this_method": false, "net_moment_μB_per_formula_unit": 0.0, "site_moments_μB": {"V": [1.76, -1.76]}, "with_spin_orbit": {"sizes_of_spin_moments_μB": {"V": 1.76}}, "without_it_on_the_same_k_points": {"sizes_of_spin_moments_μB": {"V": 1.76}}, "list_of_orders": [{"order": "the ground state's order (spins opposed in half of the V–V pairs at 6.27 Å, all at 6.30 Å and none at 8.35 Å)", "energy_meV_per_magnetic_atom": -0.7}, {"order": "spins opposed in half of the V–V pairs at 6.27 Å, all at 6.30 Å and all at 8.35 Å", "energy_meV_per_magnetic_atom": -0.5}, {"order": "spins opposed in all of the V–V pairs at 6.27 Å, none at 6.30 Å and all at 8.35 Å", "energy_meV_per_magnetic_atom": -0.3}, {"order": "spins opposed in all of the V–V pairs at 6.27 Å, none at 6.30 Å and none at 8.35 Å", "energy_meV_per_magnetic_atom": -0.3}, {"order": "parallel spins", "energy_meV_per_magnetic_atom": 0}]}, "ground_state": {"method": "r²SCAN+U+rVV10", "program": "dft", "energy_above_hull_meV_per_atom": 116}, "notes_on_the_results": {"notes": ["By their coarse meshes of k-points, the list's energies can be several meV off.", "The lowest orders that were compared lie within 1 meV per magnetic atom of each other, so in this method the crystal would order only below about 10 K, if at all, unless other pairs of spins couple more strongly.", "The crystal's relaxation began in space group P312 with 9 atoms in the primitive cell, and didn't keep that symmetry.", "The magnetic order is undecided, since the lowest states are too close to rank with confidence. One of them has a net moment of 2.0 μB per formula unit, and the values are for another. Spins are opposed in half of the V–V pairs at 6.27 Å and in all at 6.30 Å. The spins form alternating (110) layers, 5.4 Å apart. With its spins parallel, the net moment is 2.00 μB per formula unit, which counts the spin outside the spheres too.", "This is the lowest state found from 11 collinear starts. The list's distances and energies, per V, are from rougher runs with fewer k-points, on the structure relaxed from parallel spins. With the full k-points, and relaxed only where that promised a gain, this state lies 0.7 meV per V below parallel spins. Relaxing this order promised next to no gain, so its structure is the one to which the parallel start relaxed. The gap depends on the order: in r²SCAN+U+rVV10 and on the same k-points, another state, with a net moment of 2.0 μB per formula unit, has a gap that is 0.11 eV narrower. The list leaves out further states, from +0.2 up.", "The electrons with a U may settle in several states, and this is the lowest that a search found in this cell. The orbitals with a U have less symmetry than the starting structure, and the atoms were free to follow. A run that starts from free atoms' orbitals, with high parallel spins, ends instead in a metal. That lies 39 meV per atom above the lowest state that a search of the orbitals finds, with both on a starting guess that a learned potential had relaxed and DFT hadn't."]}}